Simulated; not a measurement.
{"formula": "Pd9Bi2Sb", "space_group": "P4/mmm", "property": "electric field gradients and quadrupole couplings", "method": {"name": "r²SCAN", "program": "dft", "known_error": "In our tests on 74 crystals, 83 quadrupole couplings of various elements lay typically 10% from the measured ones, and within 25% four times in five, though small ones can be far off."}, "notes": ["Spin–orbit coupling is left out, which can move the gradients at and beside Bi and Sb. In our tests it moved some heavy elements' by next to nothing, and Bi's in Bi₂Se₃ by over half."], "caution": "Some of these results are doubtful; see the notes after them.", "values": {"sites": null}, "structure": {"cell": {"a": 4.081, "c": 12.211}, "sites": [["Pd", "1a", 0, 0, 0], ["Pd", "2e", 0, 0.5, 0.5], ["Pd", "2g", 0, 0, 0.3295], ["Pd", "4i", 0, 0.5, 0.1591], ["Bi", "2h", 0.5, 0.5, 0.3309], ["Sb", "1c", 0.5, 0.5, 0]], "relaxed_in": "r²SCAN", "starting_structure": "a calculated one from the Alexandria database"}, "ground_state": {"method": "r²SCAN", "program": "dft", "energy_above_hull_meV_per_atom": 46, "magnetic_order": "none"}, "notes_on_the_results": {"notes": ["The gradients are for atoms at rest. Vzz is the tensor's principal value of largest size, in 10²¹ V/m², and η its asymmetry. C_Q is the size of eQVzz/h, for ²⁰⁹Bi, which has spin 9/2 and Q = −422 mb (arXiv:2503.19488). A site's number counts its element's sites in the structure's order. None is given as a value, since a gradient at Bi didn't settle.", "The gradient at Bi didn't settle, since its Vzz of about +1.49 changes by 0.62 on a coarser mesh of k-points.", "Vzz at other sites: Pd1 −7.25, Pd2 −7.75, Pd3 −8.23, Pd4 −8.20, Sb −0.90.", "At another element's site that isn't called unsure, a coarser mesh of k-points may change the gradient by up to a quarter, or by 0.04 × 10²¹ V/m² where it is small."]}, "run_times": {"this_property": ["r²SCAN single point with electric field gradients (12 atoms, 968 k-points, 800 eV cutoff): 35 s on 16 vCPUs (AMD EPYC).", "r²SCAN single point with electric field gradients (12 atoms, 432 k-points, 800 eV cutoff): 57 s on 4 vCPUs (AMD EPYC).", "Together these used 13 vCPU-minutes."]}}